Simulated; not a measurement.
{"formula": "Cs3WF8", "space_group": "I-42m", "property": "band gap", "method": {"name": "HSE06, without phonons or spin–orbit coupling", "program": "dft", "known_error": "In our one test on a magnet of a 4d or 5d metal HSE06's gap was about 2 eV wider than the measured one, and in 44 magnetic insulators of 3d metals it missed by 0.7 eV on average."}, "notes": ["The least direct gap is taken within one spin.", "Excitations within a partly filled d shell can absorb light far below this gap.", "Spin–orbit coupling, which is left out, may change this gap.", "An atomic sphere holds only a third to three quarters of a 4d or 5d ion's spin.", "Coordinates of k are in the reciprocal axes of the conventional cell.", "The remaining notes are on the crystal's structure and ground state.", "The gap in r²SCAN+U may be too narrow, but a U on Mo or W can also open a gap in a crystal that is really a metal.", "The magnetic orders were compared without spin–orbit coupling, which is strong on W, and can change which is lowest.", "r²SCAN+U can choose the wrong magnetic order, or give one to a crystal that really has none.", "A U can give moments to a compound with one d electron that really has none, as it does the metal SrVO₃, and VO₂, whose ions really pair."], "caution": "The crystal's structure or ground state is in some doubt; see the notes after the results.", "structure": {"cell": {"a": 7.121, "c": 9.104}, "sites": [["Cs", "2a", 0, 0, 0], ["Cs", "4d", 0, 0.5, 0.25], ["W", "2b", 0, 0, 0.5], ["F", "8i", 0.1161, 0.1161, 0.3225], ["F", "8i", 0.1923, 0.1923, 0.5659]], "relaxed_in": "r²SCAN+U (U = 3 eV on W)", "starting_structure": "a calculated one from the Alexandria database"}, "values": {"band_gap_eV": 3.37, "gap_type": "between opposite spins", "valence_top_at": "zone-boundary point k = (0.5, 0.5, 0.5)", "conduction_bottom_at": "zone-boundary point k = (0, 0, 1)", "least_direct_gap_eV": 3.75, "least_direct_gap_at": "zone-boundary point k = (0, 0, 1)", "band_gap_with_spin_orbit_eV": null, "sizes_of_the_largest_moments_within_atomic_spheres_μB": {"W": 0.51}}, "ground_state": {"method": "r²SCAN+U", "program": "dft", "energy_above_hull_meV_per_atom": 0, "band_gap_eV": 3.53, "band_gap_with_spin_orbit_eV": 3.43, "magnetic_order": "ferromagnetic", "kind_of_order_is_decided_in_this_method": false}, "notes_on_the_results": {"notes": ["The valence top is in the majority spin, and the conduction bottom in the other.", "HSE06 with spin–orbit coupling isn't set up here for magnets. The change that the coupling makes in r²SCAN+U would leave a gap of 3.27 eV, but what it does to this partly filled shell there needn't hold in HSE06.", "The remaining notes are on the crystal's structure and ground state.", "The magnetic order is undecided, since the lowest states are too close to rank with confidence.", "The gap depends on the order: in r²SCAN+U and on the same k-points, another state, with opposed spins and no net moment, has a gap that is 0.11 eV wider."]}, "run_times": {"this_property": ["HSE06 single point with band energies, 2 runs (12 atoms, 3×3×3 k-mesh, bands at 4 k-points, spin-polarised): 25 to 29 s each on 16 vCPUs (AMD EPYC).", "PBEsol+U single point, 2 runs (12 atoms, 16 k-points, spin-polarised): 6 to 14 s each on 4 vCPUs.", "PBEsol+U search for the lowest filling of the orbitals (12 atoms, 16 k-points, spin-polarised, light settings): 8 s on 4 vCPUs (AMD EPYC).", "Together these used 16 vCPU-minutes."]}}